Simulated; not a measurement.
{"formula": "Mg4NiAu3", "space_group": "P4/mmm", "property": "orbital make-up of the electronic states", "method": {"name": "r²SCAN, with Löwdin's projections of the states", "program": "our DFT code", "known_error": "In our tests on 61 crystals, our DFT code and VASP agreed within 0.05 eV on a centre and 1 point on a share nine times in ten, but another choice of orbitals often changes a share by 10 to 60% of itself, and typically moves a centre by 0.1 eV, or by 0.3 for an early metal's d and 0.7 for a metal's p."}, "notes": ["Our DFT code projects the states on free atoms' orbitals, made orthogonal by Löwdin's method, and our own script averages over energy, so counts and shares are approximate.", "A shell's centre is the mean energy of the middle 80% of its filled states, over all its element's atoms, and its marks are the means around their 10% and 90% points. Its count includes its share of the bonds, so a formally empty shell has one too.", "Energies are from the Fermi level, and states are counted down to −12 eV. A shell may have gaps between its marks, so its centre is a mean and needn't be a level. Weight in a distant band can pull a mark far out, and the centre too.", "Densities of states are of both spins, and are converged to about 5%, except beside narrow peaks and in dips. Those at the Fermi level are averaged over about 0.1 eV, so beside a steep edge they take in its tail.", "These states are calculated without spin–orbit coupling, which would split Au 5d."], "caution": "Some of these results are doubtful; see the notes after them.", "values": {"filled_shells": {"Ni 3d": {"electrons_per_atom": 9.1, "centre_eV": -1.45, "lower_mark_eV": -2.3, "upper_mark_eV": -0.8}, "Au 5d": {"electrons_per_atom": 9.8, "centre_eV": -5.12, "lower_mark_eV": -6.1, "upper_mark_eV": -3.9}}, "states_at_the_fermi_level_per_eV_per_atom": 0.32, "mean_states_per_eV_per_atom_in_ranges_from_the_fermi_level": {"−1.5 to 0 eV": 0.72, "−0.3 to 0 eV": 0.34, "0 to 0.3 eV": 0.3, "0 to 1.5 eV": 0.29}, "shares_at_the_fermi_level_percent": {"Ni 3d": 23, "Au 5d": 5, "the rest": 71}, "states_at_the_fermi_level_per_eV_per_atom_of_its_element": {"Ni 3d": 0.59, "Au 5d": 0.044}}, "structure": {"cell": {"a": 3.219, "c": 12.782}, "sites": [["Mg", "2g", 0, 0, 0.1113], ["Mg", "2g", 0, 0, 0.3694], ["Ni", "1c", 0.5, 0.5, 0], ["Au", "1d", 0.5, 0.5, 0.5], ["Au", "2h", 0.5, 0.5, 0.2367]], "relaxed_in": "r²SCAN", "starting_structure": "a calculated one from the Alexandria database"}, "ground_state": {"method": "r²SCAN", "program": "our DFT code", "energy_above_hull_meV_per_atom": 40, "magnetic_order": "none"}, "notes_on_the_results": {"notes": ["Within 1.5 eV of the Fermi level the density of states, per eV and atom and averaged over about 0.1 eV, is highest (1.65) at −1.25 eV. It stays above half of that from −1.58 to −1.02 eV, which reaches beyond those 1.5 eV. Within 1.5 eV of the Fermi level it is lowest (0.26) at +1.10 eV.", "The rest of the states lies in shells that aren't named, such as most elements' outer s, or in no orbital, as between the atoms. At the Fermi level it is so large that the named shells are a poor description. Most metals' empty p shells aren't projected on, so their neighbours' counts and shares take in part of that weight."]}, "run_times": {"this_property": ["Our DFT code, r²SCAN single point with density of states (8 atoms, 363 k-points, 2,400-point k-mesh for the density of states): 13 s on 16 vCPUs (AMD EPYC)."]}}